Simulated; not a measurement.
{"formula": "ZrNbZn4", "space_group": "F-43m", "property": "a calculation that gave no result", "of": {"calculation": "magnetocrystalline anisotropy", "settings": {"functional": "r2SCAN", "self-consistent": false}}, "method": {"name": "magnetocrystalline anisotropy, for the crystal as relaxed in r²SCAN", "program": "dft"}, "notes": ["The remaining notes are on the crystal's structure and ground state.", "r²SCAN can give a metal moments that are too large, or that the real one lacks, and can choose the wrong order."], "caution": "The crystal's structure or ground state is in some doubt; see the notes after the results.", "structure": {"cell": {"a": 7.216}, "sites": [["Zr", "4a", 0, 0, 0], ["Nb", "4c", 0.25, 0.25, 0.25], ["Zn", "16e", 0.6245, 0.6245, 0.6245]], "relaxed_in": "r²SCAN", "starting_structure": "a calculated one from the Alexandria database"}, "ground_state": {"method": "r²SCAN", "program": "dft", "energy_above_hull_meV_per_atom": 23, "magnetic_order": "antiferromagnetic"}, "notes_on_the_results": {"notes": ["The anisotropy is not settled, since the spins' response to spin–orbit coupling could not be solved.", "The remaining notes are on the crystal's structure and ground state.", "In its magnetic order, a distortion strains the crystal by up to 0.9% and shifts atoms by up to 0.03 Å, which is averaged out in the structure that is given."]}, "run_times": {"this_calculation": ["r²SCAN single point with force-theorem magnetic anisotropy, stopped by an error (12 atoms, 256 k-points, spin-polarised): 39 s on 16 vCPUs (AMD EPYC)."]}}